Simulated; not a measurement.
{"material": "amorphous Si₀.₈Ba₀.₂O₁.₈ on 4H-SiC", "family": "amorphous insulators on GaN and silicon carbide", "design": {"channel": "4H-SiC", "host": "Si", "guest": "Ba", "share": 0.2, "nitrogen": 0}, "what": "one cell of amorphous Si₀.₈Ba₀.₂O₁.₈", "formula": "Ba8O72Si32", "method": "Quenched from the melt with the learned potential PET-MAD, which also gave the vibrations, and relaxed with its cell in r²SCAN (our DFT code). The gap with vibrations is from one snapshot, so its difference from the gap at rest is noisy. A gap is at Γ. It passes over one filled level for every 20 anions, and up to as many empty ones that are spread over fewer than ten atoms. The optical permittivity is from r²SCAN in VASP.", "check_against_measurements": {"summary": "Barriers for holes were compared with 18 photoemission values from three groups, mostly of simple oxides on GaN. A change of insulator within one group's values was 0.63 eV off, against 1.03 eV for predicting no change, but among the metal oxides alone it was hardly better than predicting no change. Barriers for electrons failed the same check (1.6 eV off, no better than no change), and oxynitrides, the interface's own dipole and the other properties are unchecked.", "properties": {"barrier for holes": {"bar": "missed, with an error in a change of 0.63 eV, where 0.5 was allowed and predicting no change gives 1.03", "least_change_taken_as_resolved": "0.65 eV"}}, "failed": {"barrier for electrons": "an error in a change of 1.63 eV, against a bar of 0.50 and 1.60 for predicting no change"}}, "known_limit": "Against 12 measured cases on GaN and SiC, ten of this method's conduction edges were within about 0.8 eV, as often high as low. MgO's was about 3 eV too low, and that of an oxide of Al and Ti 1.5 eV too high. So a change in the barrier for electrons between insulators was no better than predicting none.", "caveats": ["By our own rule, a cell is partly crystallised if its cations' strongest Bragg peak is over half a perfect crystal's. Glassy ones have 0.15 to 0.4 of it, and some lie between.", "The hybrid's gaps of these glasses can miss those of real films by about 2 eV either way. Silica's is 9.9 eV against a measured 8.9 (Afanas'ev and Stesmans, 2000), and MgO's barriers on GaN are 2.3 eV for holes and 0.1 for electrons, against a measured 1.2 and 2.8 (Supardan and colleagues, 2019)."], "quench_ps": 13.8, "partly_crystallised": false, "density_g_cm3": 2.89, "optical_permittivity_zz": 2.316, "gap_ev": {"r2scan": 4.882, "hse06": 5.884, "dielectric_dependent_pbe0": 8.373, "dielectric_dependent_pbe0_with_vibrations": 7.603}, "cations": {"Ba": {"anions_around": 6.625, "median_bond_angstrom": 2.838}, "Si": {"anions_around": 4.0, "median_bond_angstrom": 1.624}}, "largest_force_left_ev_angstrom": 0.225, "structure_from_learned_potential": {"lattice_angstrom": [[12.32, 0.0, 0.0], [0.0, 12.32, 0.0], [0.0, 0.0, 12.32]], "sites_fractional": [["Ba", 0.1741, 0.9094, 0.8004], ["O", 0.6098, 0.7582, 0.7642], ["Si", 0.0301, 0.4458, 0.8846], ["O", 0.7017, 0.7912, 0.1602], ["Si", 0.0146, 0.382, 0.2983], ["Si", 0.6565, 0.5964, 0.4713], ["Ba", 0.2287, 0.6977, 0.5217], ["O", 0.0613, 0.3473, 0.9634], ["O", 0.5746, 0.118, 0.3641], ["O", 0.9418, 0.7646, 0.9202], ["O", 0.4658, 0.6065, 0.6942], ["Si", 0.5096, 0.0012, 0.3566], ["Si", 0.3613, 0.1746, 0.954], ["O", 0.5434, 0.5584, 0.429], ["O", 0.1318, 0.5306, 0.8721], ["O", 0.3001, 0.2956, 0.4711], ["O", 0.2345, 0.6912, 0.7564], ["Si", 0.0457, 0.4319, 0.6443], ["O", 0.2217, 0.5076, 0.4583], ["Ba", 0.5188, 0.3466, 0.4485], ["O", 0.0895, 0.1724, 0.0788], ["O", 0.4791, 0.4801, 0.8534], ["Ba", 0.3618, 0.6946, 0.9451], ["Si", 0.7922, 0.5188, 0.9626], ["O", 0.9219, 0.5117, 0.9174], ["O", 0.6477, 0.6603, 0.5894], ["O", 0.2306, 0.2096, 0.9205], ["O", 0.4603, 0.3869, 0.6522], ["O", 0.1575, 0.7848, 0.9712], ["O", 0.1192, 0.3404, 0.3647], ["Si", 0.673, 0.7211, 0.0514], ["Si", 0.5453, 0.7038, 0.6619], ["O", 0.4004, 0.0886, 0.8583], ["O", 0.1122, 0.6852, 0.2517], ["O", 0.5868, 0.961, 0.8354], ["Si", 0.8975, 0.8777, 0.871], ["Si", 0.692, 0.9088, 0.2173], ["O", 0.5517, 0.6772, 0.0514], ["Si", 0.9989, 0.1641, 0.1738], ["O", 0.3806, 0.4632, 0.0319], ["O", 0.8886, 0.1152, 0.1264], ["O", 0.9991, 0.8181, 0.1205], ["Si", 0.8273, 0.9512, 0.4236], ["Ba", 0.2992, 0.2375, 0.682], ["O", 0.7214, 0.6771, 0.3872], ["O", 0.7426, 0.4961, 0.4962], ["Ba", 0.525, 0.5571, 0.2218], ["Si", 0.1973, 0.9708, 0.5534], ["Si", 0.0437, 0.7486, 0.0155], ["Si", 0.1941, 0.5703, 0.7613], ["O", 0.22, 0.3351, 0.1001], ["Si", 0.0573, 0.0015, 0.362], ["O", 0.689, 0.8143, 0.9578], ["O", 0.9176, 0.4258, 0.3768], ["Si", 0.0213, 0.7821, 0.245], ["Si", 0.6983, 0.146, 0.4097], ["Si", 0.1517, 0.2654, 0.0113], ["O", 0.6528, 0.4055, 0.222], ["Si", 0.1096, 0.5812, 0.1693], ["O", 0.3707, 0.4025, 0.2395], ["O", 0.317, 0.911, 0.5266], ["O", 0.7808, 0.4144, 0.0412], ["O", 0.387, 0.8749, 0.8528], ["O", 0.9053, 0.6243, 0.4768], ["O", 0.9116, 0.7334, 0.2971], ["O", 0.1589, 0.0296, 0.4385], ["O", 0.2954, 0.4852, 0.7434], ["O", 0.0605, 0.0882, 0.263], ["O", 0.3895, 0.0181, 0.3216], ["O", 0.0171, 0.3882, 0.7648], ["O", 0.9279, 0.4527, 0.5892], ["O", 0.0715, 0.8792, 0.3154], ["O", 0.2145, 0.0577, 0.6474], ["O", 0.7908, 0.8677, 0.7954], ["Si", 0.8443, 0.7213, 0.4078], ["O", 0.4493, 0.9919, 0.6788], ["O", 0.7675, 0.628, 0.0378], ["Si", 0.8728, 0.4939, 0.4769], ["Si", 0.44, 0.9162, 0.5715], ["O", 0.3684, 0.1438, 0.0757], ["O", 0.7269, 0.5305, 0.8523], ["O", 0.6943, 0.2511, 0.4793], ["O", 0.5234, 0.9508, 0.48], ["O", 0.1236, 0.8696, 0.5885], ["O", 0.9445, 0.0094, 0.4259], ["O", 0.5767, 0.3821, 0.0245], ["O", 0.5783, 0.9155, 0.2806], ["O", 0.2338, 0.547, 0.1442], ["O", 0.4228, 0.285, 0.9103], ["O", 0.7047, 0.0132, 0.1369], ["Si", 0.6611, 0.8543, 0.8383], ["Si", 0.7628, 0.1286, 0.1675], ["O", 0.7708, 0.1505, 0.2968], ["O", 0.9741, 0.9749, 0.8669], ["O", 0.9735, 0.282, 0.2258], ["O", 0.1018, 0.5516, 0.664], ["Si", 0.4307, 0.483, 0.7297], ["O", 0.1259, 0.3538, 0.5785], ["Si", 0.3025, 0.4317, 0.1358], ["Si", 0.2027, 0.3811, 0.4637], ["Si", 0.4694, 0.3984, 0.9556], ["Ba", 0.8272, 0.6236, 0.7209], ["O", 0.7033, 0.2261, 0.1045], ["O", 0.794, 0.9175, 0.3007], ["O", 0.7421, 0.0348, 0.474], ["O", 0.4683, 0.7895, 0.6017], ["Ba", 0.2893, 0.1753, 0.2683], ["O", 0.8405, 0.8308, 0.4817], ["O", 0.0433, 0.4814, 0.2183], ["Si", 0.6797, 0.3565, 0.1066], ["Si", 0.4543, 0.9763, 0.8114], ["O", 0.0466, 0.6235, 0.0613]]}, "structure_after_r2scan": {"lattice_angstrom": [[12.109, 0.454, -0.02], [0.454, 12.002, -0.169], [-0.02, -0.169, 12.472]], "sites_fractional": [["Ba", 0.1407, 0.9304, 0.8269], ["O", 0.6165, 0.7765, 0.7509], ["Si", 0.0363, 0.4473, 0.8889], ["O", 0.7217, 0.7702, 0.1304], ["Si", 0.0262, 0.3901, 0.3096], ["Si", 0.6537, 0.6057, 0.4623], ["Ba", 0.2487, 0.6998, 0.542], ["O", 0.0546, 0.3553, 0.9795], ["O", 0.5181, 0.105, 0.3288], ["O", 0.9282, 0.7896, 0.9955], ["O", 0.4804, 0.6072, 0.7016], ["Si", 0.4976, 0.969, 0.3262], ["Si", 0.3597, 0.174, 0.9505], ["O", 0.5411, 0.5694, 0.4185], ["O", 0.141, 0.5249, 0.886], ["O", 0.3013, 0.2693, 0.4871], ["O", 0.2202, 0.7045, 0.7884], ["Si", 0.0458, 0.4413, 0.6564], ["O", 0.2585, 0.4925, 0.4808], ["Ba", 0.478, 0.3766, 0.4682], ["O", 0.0977, 0.1815, 0.1034], ["O", 0.4837, 0.486, 0.8687], ["Ba", 0.3586, 0.7152, 0.9715], ["Si", 0.7866, 0.5174, 0.9021], ["O", 0.9239, 0.5258, 0.9024], ["O", 0.6536, 0.6655, 0.5822], ["O", 0.223, 0.2084, 0.9335], ["O", 0.4731, 0.3803, 0.6731], ["O", 0.1541, 0.8076, 0.9964], ["O", 0.1422, 0.3477, 0.3633], ["Si", 0.6472, 0.6881, 0.0544], ["Si", 0.5517, 0.7055, 0.6615], ["O", 0.3847, 0.0948, 0.8427], ["O", 0.1223, 0.6766, 0.2917], ["O", 0.5655, 0.9643, 0.8537], ["Si", 0.8571, 0.9044, 0.9617], ["Si", 0.7152, 0.8925, 0.1843], ["O", 0.5472, 0.6381, 0.1101], ["Si", 0.0074, 0.1649, 0.1959], ["O", 0.3913, 0.4593, 0.0479], ["O", 0.9016, 0.1125, 0.1446], ["O", 0.0264, 0.8384, 0.1711], ["Si", 0.8111, 0.9761, 0.3931], ["Ba", 0.2968, 0.2438, 0.6971], ["O", 0.716, 0.6891, 0.3826], ["O", 0.7461, 0.498, 0.4761], ["Ba", 0.6029, 0.4595, 0.2234], ["Si", 0.1905, 0.9801, 0.5791], ["Si", 0.0497, 0.7706, 0.0565], ["Si", 0.1935, 0.5795, 0.7805], ["O", 0.2297, 0.3379, 0.1098], ["Si", 0.0519, 0.012, 0.3868], ["O", 0.5902, 0.7718, 0.9611], ["O", 0.9456, 0.4507, 0.3998], ["Si", 0.0333, 0.7843, 0.2867], ["Si", 0.641, 0.154, 0.3242], ["Si", 0.1509, 0.2722, 0.0293], ["O", 0.7661, 0.36, 0.1313], ["Si", 0.1222, 0.5807, 0.1953], ["O", 0.3974, 0.3704, 0.2438], ["O", 0.3115, 0.9263, 0.5275], ["O", 0.768, 0.3858, 0.9166], ["O", 0.3725, 0.8749, 0.8297], ["O", 0.8889, 0.6499, 0.5027], ["O", 0.9172, 0.7341, 0.3172], ["O", 0.134, 0.051, 0.4778], ["O", 0.3038, 0.4986, 0.7488], ["O", 0.0736, 0.0794, 0.2778], ["O", 0.3785, 0.9535, 0.2846], ["O", 0.0387, 0.3812, 0.7708], ["O", 0.9224, 0.4728, 0.6096], ["O", 0.0724, 0.877, 0.3706], ["O", 0.2097, 0.0626, 0.678], ["O", 0.7628, 0.8569, 0.8802], ["Si", 0.8321, 0.7385, 0.4151], ["O", 0.463, 0.9909, 0.6666], ["O", 0.7384, 0.5957, 0.0035], ["Si", 0.8756, 0.5126, 0.4939], ["Si", 0.4412, 0.9153, 0.5586], ["O", 0.3871, 0.1334, 0.065], ["O", 0.7443, 0.5693, 0.7931], ["O", 0.6359, 0.2813, 0.3539], ["O", 0.5172, 0.9327, 0.4543], ["O", 0.1256, 0.8745, 0.6113], ["O", 0.9226, 0.0372, 0.4169], ["O", 0.5862, 0.352, 0.0159], ["O", 0.5986, 0.9168, 0.2443], ["O", 0.2504, 0.5392, 0.1834], ["O", 0.4116, 0.2891, 0.9089], ["O", 0.7657, 0.9672, 0.0735], ["Si", 0.6308, 0.8444, 0.8641], ["Si", 0.7759, 0.109, 0.1052], ["O", 0.6903, 0.1249, 0.2026], ["O", 0.93, 0.9927, 0.9179], ["O", 0.9734, 0.2818, 0.2581], ["O", 0.0992, 0.5616, 0.6831], ["Si", 0.4414, 0.4876, 0.7437], ["O", 0.1204, 0.3627, 0.5757], ["Si", 0.322, 0.4225, 0.1522], ["Si", 0.2115, 0.3728, 0.4746], ["Si", 0.4721, 0.3934, 0.9598], ["Ba", 0.8559, 0.6994, 0.7209], ["O", 0.743, 0.1838, 0.0042], ["O", 0.8093, 0.9232, 0.2705], ["O", 0.7118, 0.0699, 0.4074], ["O", 0.4631, 0.7843, 0.594], ["Ba", 0.3066, 0.1571, 0.2593], ["O", 0.8123, 0.8643, 0.4676], ["O", 0.045, 0.4812, 0.2207], ["Si", 0.7226, 0.322, 0.0193], ["Si", 0.4414, 0.9754, 0.7976], ["O", 0.0686, 0.6388, 0.09]]}, "run_times": ["r²SCAN and HSE06 on the channel's crystal in our DFT code (8 atoms): 8 s on 16 vCPUs (Intel Xeon).", "melt, quench and vibrations of the glass with PET-MAD, 6 runs (112 atoms): 2,638 to 3,218 s each on 4 vCPUs (AMD EPYC).", "r²SCAN relaxation of the glass in our DFT code, 6 runs (112 atoms): 131 to 828 s each on 16 vCPUs (AMD EPYC, Intel Xeon).", "levels of the glass in our DFT code, once with HSE06 and twice with dielectric-dependent PBE0, 6 runs (112 atoms): 359 to 433 s each on 16 vCPUs (AMD EPYC).", "melt and quench of the insulator on the channel with PET-MAD, 10 runs (278 atoms): 1,139 to 3,439 s each on 16 vCPUs (AMD EPYC, Intel Xeon).", "r²SCAN relaxation of the stack in our DFT code, 10 runs (374 atoms): 170 to 473 s each on 16 vCPUs (Intel Xeon)."]}